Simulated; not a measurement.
{"formula": "ZrVPd6", "space_group": "P4/mmm", "property": "plasma frequency and Fermi velocity", "method": {"name": "r²SCAN", "program": "The DFT code and BoltzTraP2 26.3.1", "known_error": "In our tests on 28 metals, its plasma frequencies missed the measured ones by 13% in the median and were mostly too high, most of all in the magnets Fe and FeSn, at 1.7 and 2.6 times the measured."}, "notes": ["BoltzTraP2 interpolated the bands from 405 irreducible k-points. The sums over the Fermi surface are at 300 K, without spin–orbit coupling. The plasma frequency is Drude's, unscreened. All electrons are taken to have one mean free path λ, which isn't calculated. Correlations that make electrons heavier are left out.", "These are the figures of the magnetic order that is given, and can change much with that order.", "The remaining notes are on the crystal's structure and ground state.", "r²SCAN can give a metal moments that are too large, or that the real one lacks, and can choose the wrong order."], "structure": {"cell": {"a": 3.951, "c": 7.864}, "sites": [["Zr", "1a", 0, 0, 0], ["V", "1b", 0, 0, 0.5], ["Pd", "1c", 0.5, 0.5, 0], ["Pd", "1d", 0.5, 0.5, 0.5], ["Pd", "4i", 0, 0.5, 0.2555]], "relaxed_in": "r²SCAN", "starting_structure": "a calculated one from the Alexandria database"}, "values": {"plasma_frequency_eV": 3.44, "rms_fermi_velocity_1e5_m_per_s": 5.03, "resistivity_times_mean_free_path_1e-16_ohm_m2": 23.8, "lowest_plasma_frequency_eV": 3.18, "highest_plasma_frequency_eV": 3.56, "resistivity_times_mean_free_path_along_best_axis_1e-16_ohm_m2": 22.4, "resistivity_times_mean_free_path_along_worst_axis_1e-16_ohm_m2": 27.2, "spin_polarisation_of_current_percent": 3}, "ground_state": {"method": "r²SCAN", "program": "dft", "energy_above_hull_meV_per_atom": 6, "magnetic_order": "ferromagnetic"}, "notes_on_the_results": {"notes": ["The plasma frequency is 3.56 eV in the ab plane and 3.18 along c, with a root mean square of 3.44.", "The resistivity times λ is 22.4 × 10⁻¹⁶ Ω m² in the ab plane and 27.2 along c, with a harmonic mean of 23.8.", "The mean plasma frequency is 2.46 eV for the majority spin and 2.40 eV for the minority spin, which add in squares. In these sums the two spins have 0.21 and 0.06 states per eV and atom, with root-mean-square velocities of 4.07 and 7.55 × 10⁵ m/s. With one relaxation time, the current's spin polarisation is 3%, in favour of the majority spin."]}, "run_times": {"this_property": ["r²SCAN single point with band energies, 5 runs (8 atoms, 784 k-points, spin-polarised): from 15 s (bands at 72 k-points) to 34 s (bands at 320 k-points) on 16 vCPUs (AMD EPYC), summing to 1.9 min.", "BoltzTraP2, band interpolation and Boltzmann transport, 3 runs (8 atoms, 15 bands): from 12 s (72 irreducible k-points) to 20 s (405 irreducible k-points) on 4 vCPUs (Intel Xeon), summing to 46 s.", "Together these used 34 vCPU-minutes."]}}